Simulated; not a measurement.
{"property": "adsorption energy", "adsorbate": "H2O2", "adsorbate_name": "hydrogen peroxide", "adsorbate_formula": "H2O2", "surface": "bare θ-TaN(0001), ending in Ta", "series": ["Adsorption of oxidants on bare θ-TaN(0001), ending in Ta, changing the oxidant"], "definition": "The energy of the slab with one adsorbate, less those of the relaxed clean slab and the free adsorbate, so that a negative one means binding. It has no zero-point, thermal or spin–orbit term.", "method": "Plane-wave PAW DFT, with a dipole correction and Gaussian smearing of 0.2 eV, extrapolated to none. r²SCAN+rVV10 relaxed the slabs at a cutoff of 570 eV with a shifted 2×2 mesh, and their energies are single points with a shifted 3×3 mesh. rev-vdW-DF2, vdW-DF2 and RPBE each relaxed the lowest structure and its references again, with no search of its own (so a looser form may be lower in it) and with the slab scaled to its own lattice, at 510 eV (570 for vdW-DF2). The free adsorbate is in a box, at Γ with 0.01 eV of smearing. The DFT code's cutoffs are the middle of a smooth edge, and its single points have its search for lower electronic states. The slab's runs have no spin.", "slab": "The slab was cut from the bulk crystal, with 7 atomic layers, and Ta outermost on both sides. The lowest 3 are held at the bulk's places. Its cell has 48 Ta and 36 N, and one adsorbate on one side, which is 1.12 per nm².", "search": "The learned potential PET-MAD with D3 and another learned potential proposed poses from 208 starts and 48 further moves. DFT took a few steps in 9 trials, and went on to relax 3. The search was for the whole molecule, and didn't look for its reactions, whose products may lie much lower. Starts were put in contact, so a barrier may lie between the gas and a structure here.", "known_errors": "Against 5 measured energies of small molecules on RuO₂, IrO₂ and TiN, r²SCAN+rVV10 failed our check. It missed them by 0.47 eV on average (41% of their mean), mostly binding too strongly. The other methods' errors in the energies were 31% in rev-vdW-DF2, 17% in vdW-DF2 and 36% in RPBE. None of those adsorbates split or took the slab's atoms. Against the RPA on its own structures, on Cu, Ru, Mo and TiN, r²SCAN+rVV10 bound molecules more strongly by 0.42 eV on average (44%, in 38 cases), and atoms and radicals by 0.45 eV (12%, in 17). rev-vdW-DF2 did so by 21% and 13%. In 70 random cases, two searches that were at least as thorough as this one differed by over 0.05 eV in five (by up to 1.2 eV, or about 50%), and in a sixth only one of them found a minimum with the molecule whole. So a lower structure is missed in a few per cent or more. In 25 cases, 1.3 to 2 times the area moved the energy by 0.02 eV on average (1%), and 0.19 at most. On ten metallic faces two more held layers moved CO's and O's energies by 0.06 eV on average (2%), and by 0.13 at most.", "notes": ["θ-TaN has the structure of WC, and isn't the usual hexagonal phase, ε. Barrier films are mostly cubic or amorphous.", "The energies here count from a higher, metastable form."], "outcome": "No start stayed whole when DFT relaxed it, even one that began with no bond to the surface, so there is no value for the whole adsorbate. The rest is for the lowest product of those starts or of the same at other sites, which needn't be the lowest that there is.", "energy_of_that_product_eV": {"r²SCAN+rVV10": -9.04, "rev-vdW-DF2": -8.29, "vdW-DF2": -7.98, "RPBE": -7.25}, "agreement": "The 4 functionals agree on the sign. They span 1.79 eV, or 20% of r²SCAN+rVV10's value.", "in_r²SCAN+rVV10": {"geometry": {"about": "A bond here is a distance within 0.4 Å of the sum of two covalent radii, or 0.3 Å with H.", "binding": "It is split into 2 × OH (bonded to the surface's Ta). Within the adsorbate 1 O–O bond opened.", "bonds_to_the_surface": {"adsorbate O (which had bonds to 1 H and 1 O) to surface Ta (which had 3 N among its neighbours)": {"ang": [2.17, 2.17, 2.18, 2.18, 2.19, 2.19], "bond_index_ICOBI": [0.4, 0.4, 0.38, 0.39, 0.38, 0.39]}}, "height_of_its_lowest_O_over_the_outermost_Ta_ang": 1.33, "its_most_changed_bonds_free_and_adsorbed_ang": {"O–H": [[0.966, 0.963], [0.965, 0.963]]}, "largest_move_in_the_slab_but_for_H_ang": {"Ta": 0.06}, "shortest_distance_to_its_periodic_images_ang": 7.59}, "rVV10's_term_within_the_whole_eV": -0.29, "bader_charges_e": {"net_on_the_adsorbate's_atoms": -1.41, "at_its_closest_bonds_before_and_after": {"adsorbate O (which had bonds to 1 H and 1 O)": [-0.57, -1.34], "surface Ta (which had 3 N among its neighbours)": [0.79, 1.0]}}, "dipole_of_the_free_adsorbate_debye": 1.75, "work_function_clean_and_covered_eV": [5.23, 4.08], "d_band_centre_of_the_clean_site_from_the_fermi_level_eV": {"Ta": 1.42}, "structure": {"about": "In Å, from the slab's nearest atom, with z along the outward normal.", "cell_ang": [[10.15, 0.0, 0.0], [-5.075, 8.79, 0.0], [0.0, 0.0, 26.0]], "adsorbate": ["O -1.71 -2.96 1.33", "O 0.84 -1.50 1.33", "H -1.78 -3.04 2.29", "H 0.94 -1.47 2.29"], "nearest_atoms_of_the_slab": ["Ta 0.00 0.00 0.00", "Ta -2.57 -1.48 0.00", "Ta 0.03 -3.02 0.01", "Ta -2.55 -4.47 0.00", "Ta 2.58 -1.52 0.00", "N -1.68 -2.99 -1.43", "N 0.86 -1.52 -1.43", "Ta -5.11 -2.99 0.00", "Ta 2.57 1.45 0.00", "Ta 2.55 -4.48 -0.01", "Ta 0.03 -5.94 -0.01"]}}, "as_the_other_functionals_relaxed_it": {"rev-vdW-DF2": {"lattice_longer_by_percent": 0.3, "bond_from_its_O_to_Ta_ang": 2.19}, "vdW-DF2": {"lattice_longer_by_percent": 2.7, "bond_from_its_O_to_Ta_ang": 2.24}, "RPBE": {"lattice_longer_by_percent": 1.2, "bond_from_its_O_to_Ta_ang": 2.21}}, "orbital_levels_from_the_vacuum_eV": {"about": "An empty level within 1.2 eV of the vacuum is left out.", "r²SCAN+rVV10": {"free_adsorbate": {"highest_filled": -6.84}}}, "runs_below": "They are those on the slab with its adsorbate, and any that ran out of memory. The references' had like inputs, and are left out with their warnings. The first steps were stopped after six on purpose, which the DFT code can call a failure.", "run_times": ["relaxations with a learned potential, and not DFT (88 atoms): 23 s on one shared H100.", "search for poses with the learned potential PET-MAD-S 1.6.0 and D3 (88 atoms): 613 s on 16 vCPUs (Intel Xeon).", "r²SCAN+rVV10 first steps from several poses in the DFT code, 3 runs (88 atoms): 556 to 5,416 s each on 8 vCPUs (Intel Xeon).", "r²SCAN+rVV10 relaxation, 3 runs (88 atoms): 272 to 2,691 s each on 8 vCPUs (Intel Xeon).", "run in the DFT code that needed more memory, 2 runs: 405 to 759 s each on 8 vCPUs (AMD EPYC, Intel Xeon).", "r²SCAN+rVV10 single point (88 atoms): 574 s on 16 vCPUs (AMD EPYC).", "rev-vdW-DF2 relaxation (88 atoms): 111 s on 8 vCPUs (AMD EPYC).", "rev-vdW-DF2 single point (88 atoms): 201 s on 8 vCPUs (Intel Xeon).", "vdW-DF2 relaxation (88 atoms): 367 s on 8 vCPUs (Intel Xeon).", "vdW-DF2 single point (88 atoms): 256 s on 8 vCPUs (Intel Xeon).", "RPBE relaxation (88 atoms): 87 s on 8 vCPUs (AMD EPYC).", "RPBE single point (88 atoms): 136 s on 8 vCPUs (AMD EPYC)."]}